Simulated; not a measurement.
{"formula": "Ni(PF6)2", "space_group": "P-1", "property": "Bader charges", "method": {"name": "r²SCAN+U+rVV10 (U = 2.4 eV on Ni), with Bader's analysis of the density", "program": "our DFT code", "known_error": "In our tests on over 100 crystals, our DFT code's and VASP's mean charges of an element differed by 0.01 e in the median, and by about 0.3 e at most, in perchlorates, where our DFT code's match a calculation with all the electrons."}, "notes": ["A Bader charge is not an oxidation state: in a salt it's usually smaller, and in an alloy it also counts how the atoms share the space.", "Our own script averages the atoms' charges, and gives any maximum of the density on a bond between two like atoms of a non-metal or metalloid to those atoms.", "The remaining notes are on the crystal's structure and ground state.", "In our tests on five chlorides and bromides, the gap in r²SCAN with a U was up to 1.5 eV too narrow. We have tested no fluoride, whose gap may be several eV too narrow.", "r²SCAN+U+rVV10 can choose the wrong magnetic order, or give one to a crystal that really has none."], "caution": "The crystal's structure or ground state is in some doubt; see the notes after the results.", "values": {"mean_charges_e": {"Ni": 1.57, "P": 3.99, "F": -0.8}, "mean_basin_volumes_Å3": {"Ni": 8.8, "P": 2.2, "F": 12.3}}, "structure": {"cell": {"a": 4.675, "b": 5.018, "c": 8.135, "alpha": 74.59, "beta": 89.91, "gamma": 62.23}, "sites": [["Ni", "1a", 0, 0, 0], ["P", "2i", 0.2583, 0.5056, 0.7413], ["F", "2i", 0.0077, 0.2834, 0.4186], ["F", "2i", 0.0104, 0.7149, 0.8636], ["F", "2i", 0.0817, 0.2761, 0.7972], ["F", "2i", 0.4258, 0.7177, 0.7156], ["F", "2i", 0.4863, 0.7272, 0.0691], ["F", "2i", 0.4998, 0.7264, 0.3511]], "relaxed_in": "r²SCAN+U+rVV10 (U = 2.4 eV on Ni)", "starting_structure": "a guess, made by putting other elements into a known structure and scaling its cell"}, "ground_state": {"method": "r²SCAN+U+rVV10", "program": "our DFT code", "energy_above_hull_meV_per_atom": 21, "magnetic_order": "ferromagnetic", "kind_of_order_is_decided_in_this_method": false}, "notes_on_the_results": {"notes": ["The remaining notes are on the crystal's structure and ground state.", "The magnetic order is undecided, since the lowest states are too close to rank with confidence.", "The gap depends on the order: in r²SCAN+U+rVV10 and on the same k-points, another state, with opposed spins and no net moment, has a gap that is 0.08 eV wider."]}, "run_times": {"this_property": ["Our DFT code, r²SCAN+U+rVV10 single point with Bader charges (15 atoms, 256 k-points, spin-polarised): 59 s on 16 vCPUs (AMD EPYC)."]}}